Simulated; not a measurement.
{"formula": "Na3HPo", "space_group": "Pm-3m", "property": "spin–orbit splittings at the band edges", "method": {"name": "r²SCAN with spin–orbit coupling", "program": "dft", "known_error": "In our tests on 11 semiconductors with no atom heavier than tellurium, r²SCAN's split-off energies were typically 5% under the measured ones (in Carrier and Wei, arXiv:cond-mat/0403409), while its gaps are usually too narrow, and its spin splittings have had only one test against measurement (Sakano et al., arXiv:1205.3005)."}, "notes": ["The bands, and so the gap, were made self-consistent with spin–orbit coupling, with no atom moved.", "The crystal has an inversion, which with time reversal keeps every level twofold, so no band's spins are split.", "The remaining notes are on the crystal's structure and ground state.", "Nearly all the compounds of Po from which the hull is built are copies of like elements' compounds, so a missing competing phase is likelier than usual.", "Without spin–orbit coupling, the gap in r²SCAN of a compound of Pb, Bi or Po can be far wider than the real one, as it is in PbTe and Bi₂Te₃.", "With spin–orbit coupling a gap in r²SCAN is usually too narrow, so it needn't be nearer the real one than the gap without."], "structure": {"cell": {"a": 4.81}, "sites": [["Na", "3c", 0, 0.5, 0.5], ["H", "1b", 0.5, 0.5, 0.5], ["Po", "1a", 0, 0, 0]], "relaxed_in": "r²SCAN", "starting_structure": "a guess, made by putting other elements into another crystal's structure, with its cell estimated from like compounds, by learned potentials and a fit to DFT's volumes"}, "values": {"r²SCAN_gap_without_the_coupling_eV": 2.65, "r²SCAN_gap_with_the_coupling_eV": 2.22, "valence_top_at": "X", "conduction_bottom_at": "X", "valence_spin_splitting_meV": 0, "valence_spin_splitting_coefficient_α_eV_Å": 0, "conduction_spin_splitting_meV": 0, "conduction_spin_splitting_coefficient_α_eV_Å": 0}, "ground_state": {"method": "r²SCAN", "program": "dft", "energy_above_hull_meV_per_atom": 0, "magnetic_order": "none"}, "notes_on_the_results": {"notes": ["Without the coupling, the valence edge at M has three levels within 1.98 eV. With it, the second pair of levels there lies 1.69 eV lower than the first, and the third 2.57 eV lower. The closest fit to one threefold level has a split-off energy of 1.13 eV. That doesn't count as a value, since levels so far apart may be unrelated, and fit by chance.", "Without the coupling, the conduction edge isn't a threefold level that lies clear of the other bands, so it gets no split-off energy."]}, "run_times": {"this_property": ["r²SCAN+SOC single point with band energies (5 atoms, 5×5×5 k-mesh, with a search for the band edges over many further k-points): 13 s on 16 vCPUs (Intel Xeon)."]}}